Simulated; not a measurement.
{"formula": "CoPd3Pt4", "space_group": "I4/mmm", "property": "magnetic ground state among collinear orders", "method": {"name": "r²SCAN", "program": "dft", "known_error": "On metals of V to Ni other than oxides and halides in our tests, it told rightly whether a magnet has a net moment or is an antiferromagnet in 82 of 96, made strong magnets' net moments 14% too large on average, and gave moments to 13 of 22 that have no magnetic order. Its competing phases and elements may have used any of our builds. Put on one zero, their energies agreed within 0.13 meV per atom in nine of ten, but about one magnetic run in fifty ended in another state."}, "notes": ["The moments are spins alone, and a site's is that within a sphere whose radius is about 0.4 of its atom's shortest bond.", "A label such as Pd1 counts that element's sites, in the structure's order.", "The values with spin–orbit coupling rest on a further run, with no atom moved and the spins started along c. All the others leave it out.", "Moments that are too large can reverse the polarisation's sign, as they do in iron.", "r²SCAN puts the magnetic metals Cr, Fe and Co too low in energy beside many of their compounds, so one that has been made can seem unstable, most of all where that element is among its competing phases.", "In our tests r²SCAN made most magnetic metals' net moments too large, a few by over half. A weak moment can be several times too large, and even a large one may not be real."], "caution": "Some of these results are doubtful; see the notes after them.", "structure": {"cell": {"a": 3.877, "c": 15.713}, "sites": [["Co", "2a", 0, 0, 0], ["Pd", "2b", 0, 0, 0.5], ["Pd", "4e", 0, 0, 0.2519], ["Pt", "8g", 0, 0.5, 0.1212]], "relaxed_in": "r²SCAN", "starting_structure": "a calculated one from the Alexandria database"}, "values": {"magnetic_order": "ferromagnetic", "kind_of_order_is_decided_in_this_method": true, "net_moment_μB_per_formula_unit": 4.83, "magnetisation_T": 0.48, "site_moments_μB": {"Co": 2.34, "Pd1": 0.45, "Pd2": 0.34, "Pt": 0.38}, "spin_polarisation_at_fermi_level_percent": -36, "with_spin_orbit": {"sizes_of_spin_moments_μB": {"Co": 2.33, "Pd": {"from": 0.3, "to": 0.41}, "Pt": 0.35}, "net_spin_moment_μB_per_formula_unit": 4.54}, "without_it_on_the_same_k_points": {"sizes_of_spin_moments_μB": {"Co": 2.33, "Pd": {"from": 0.25, "to": 0.41}, "Pt": 0.33}, "net_spin_moment_μB_per_formula_unit": 4.39}, "list_of_orders": [{"order": "parallel spins", "energy_meV_per_magnetic_atom": 0}, {"order": "spins opposed in none of the Co–Co pairs at 3.88 Å and half at 8.32 Å", "energy_meV_per_magnetic_atom": 9.1}, {"order": "spins opposed in none of the Co–Co pairs at 3.88 Å and all at 8.32 Å", "energy_meV_per_magnetic_atom": 19.2}, {"order": "parallel spins with another filling of the orbitals", "energy_meV_per_magnetic_atom": 36}, {"order": "spins opposed in all of the Co–Co pairs at 3.88 Å and half at 8.32 Å", "energy_meV_per_magnetic_atom": 60}]}, "ground_state": {"method": "r²SCAN", "program": "dft", "energy_above_hull_meV_per_atom": 10}, "notes_on_the_results": {"notes": ["By their coarse meshes of k-points, the list's energies can be several meV off.", "The polarisation is averaged over about 0.1 eV, and is negative since it favours the minority spin.", "This is the lowest state found from seven collinear starts. The list's distances and energies, per Co, are from rougher runs with fewer k-points, on the structure relaxed from parallel spins. With the two compared states relaxed and with the full k-points, the best other state (spins opposed in none of the pairs at 3.88 Å and all at 8.32 Å) lies 36 meV per Co higher. The list leaves out further states, from +75 up."]}}